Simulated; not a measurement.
{"property": "capture of carriers at a defect's level", "host": "wurtzite AlN", "formula": "AlN", "space_group": "P6_3mc", "defect": "C on a site of N next to C on a site of N", "symbol": "C_N–C_N", "level": "(0/-1)", "series": ["Capture at the levels of C_N–C_N in wurtzite AlN", "Capture at the (0/-1) level of C_N in wurtzite AlN, alone and with a neighbouring defect"], "method": "Every value is calculated by DFT, and not measured, in our plane-wave PAW DFT code. Each is under its method's name: the screened hybrid HSE06; DD-r²SCAN, which is r²SCAN with a share of 1/ε∞ = 0.236 of unscreened exact exchange; the middle-range hybrid HISS; or plain r²SCAN, whose gap is too narrow. The cell has 160 sites, on r²SCAN's lattice, with one mean-value k-point and smooth cutoffs centred on 480 eV (HSE06 and HISS) and 510 eV (DD-r²SCAN and r²SCAN). Each charge's start came from a search of many sites, shapes and spins in r²SCAN and HSE06, on an earlier build. HSE06 relaxed those starts. To find two states that a downhill path joins, one charge's structure is then given the other charge and relaxed. Each method relaxed both states at those spins, and followed each along the line through the minima, with closed shells kept unpolarised. Lower electronic states were searched for at both minima's structures, and not at the other points. The points take a looser SCF tolerance than the default, which moved a test's energy by under 0.2 meV. Where the carrier leaves its orbital on the defect, the difference of the two curves is extended as a straight line. Levels have Kumagai and Oba's correction (Phys. Rev. B 89, 195205), and count from that method's own band edges. The ions beyond the cell are added, as a second vibration that a point charge displaces, to the relaxation energies, Huang–Rhys factors, light, barriers and cross-sections. Cross-sections follow Alkauskas, Yan and Van de Walle (Phys. Rev. B 90, 075202), on each method's anharmonic curves. All take HSE06's electron–phonon coupling with the bands within 26 meV of the edge, uncorrected for the cell's charge, and a point charge's Sommerfeld factor at HSE06's harmonic mean mass. That analysis is by our own code. There is no spin–orbit coupling, dispersion term, vibrational entropy or narrowing of the gap by vibrations.", "lab_check": {"result": "This kind missed most of the marks that were set before it was compared with measurements. Only its levels passed. The figures are HSE06's, mostly for Si, Ge and GaN, and no gate oxide or silicon nitride was checked.", "levels": "Passed in HSE06 and DD-r²SCAN, and missed in the other two. 55 of 57 were found, and missed by 0.13 eV on average (10% of the gap), and by up to 0.67. DD-r²SCAN's missed by 0.13, HISS's by 0.18 and r²SCAN's by 0.28. Differences within a host missed by 0.14 eV, which is 90% of their mean size, though those over 0.2 eV had the right sign in 93% of pairs. The only three in oxides (Ga₂O₃ and ZnO) were all about 0.4 eV too shallow (34 to 71% of their depth). HSE06's gaps of GaN and AlN are 8% too narrow, and the other hybrids' 5 to 16% too wide. Oxides' gaps may be further off.", "relaxation_energies": "Missed. 20 were too large by 0.17 eV on average (53% of the measured mean), as an offset and not a factor, and the other hybrids' were larger still. In GaN about 0.07 eV of that comes from how the measured ones are defined. Changes within a host were good to 28%, and those over 0.1 eV had the right sign in 96% of pairs. Ten phonon energies were 37% too low, largely as they leave out the ions beyond the cell.", "light": "Missed. All 16 energies were too low, by 0.45 eV on average (17%; DD-r²SCAN's missed by 12% and HISS's by 11%) and by up to 1.3 in ZnO, though changes over 0.2 eV within a host all had the right sign. Ten widths in GaN were within 11% on average, but their order was unreliable.", "cross_sections": "Missed badly. 30 of 44 got a value. The 16 that release under three times their relaxation energy were off by a median factor of 10, and by up to 10⁵. The other 14 were off by a median factor of about 6,000, and by up to 10¹⁰ or more, nearly all too low, as were all 7 at attractive centres.", "barriers": "Missed. The cross-sections' own had a value for only 11, which missed by 0.02 eV on average, or as much as their size. Of the 16 classical barriers on the curves, 8 were under 0.1 eV, and the rest were 0.12 to 2.3 eV. So a high barrier or a small cross-section here doesn't show that the real capture is slow."}, "known_error": "A random sample, of 69 levels of 25 defects, was repeated in HSE06 in a cell about twice as large, at one k-point. In gaps over 2 eV the levels moved by 0.3% of the gap on average, the relaxation energies by 1.5% of their mean and the barriers by 5% of theirs. In narrower gaps those were 1.3%, 7% and 27%, the last mostly in a few cases. Cross-sections typically moved under twofold, but at worst by over 10⁵ (in Ge). By the later, fuller set of those repeats, about one in nine distances between the minima, and one in seven Huang–Rhys factors, moved by 10% or more. Searching 26 crossings in all coordinates changed their barriers by about 20% of their mean, and lowered 5 by over 0.1 eV. In a small cell, VASP's HSE06 repeated 172 sums of the two relaxation energies to 0.3% of their mean in the wider gaps, and to 0.5% in the narrower. In one more it ended in another electronic state, and was 55% higher. A barrier that rests on an extended curve is rough. Searching 61 defects again, with three times the random moves, found a lower state at 7 of their 183 stable charges (4%).", "definitions": "Q is the mass-weighted distance along the straight line from the higher charge's minimum (x = 0) to the lower's (x = 1). A charge's relaxation energy is its energy at the other's structure above its own minimum. Its phonon energy is from the cell's curvature along Q about that minimum, and its Huang–Rhys factor counts the phonons in its relaxation. A barrier on the curves is the least classical energy at which the two states meet, with the carrier at its band's edge. Tunnelling or a crossing off the line can make a real activation energy far lower, and a repulsive centre's field adds to it. Marcus's is (released − λ)²/4λ, for the mean relaxation energy λ, where the two are within twofold. A capture is inverted if it releases more than the final charge's relaxation energy. Light's energies are vertical ones, between the level and that band's edge. They're given where they lie in the gap and both charges keep the carrier on the defect, and don't show that it glows. A width is at half height, for a Gaussian. It takes one vibration along the line for all those in the cell, and so is narrower than they would give wherever soft and stiff ones both take part. A cross-section is for direct capture by many phonons alone, into one final structure, and is the coefficient over √(3kT/m), with the density-of-states mass. It leaves out capture through excited or hydrogen-like states, other vibrations, Auger capture and light, so a real one can be far larger. The carrier is taken to be in its band, though many oxides trap holes by themselves. A host's atom between the sites, with an empty site beside it, has sometimes just swung aside by about 1 Å, with its bonds whole. A small v is a vacancy.", "notes_with_values_in_HSE06_unless_they_name_another_method": ["Some of these results are doubtful; see the notes after them."], "band_gap_eV": {"HSE06": 5.59, "DD-r²SCAN": 6.65, "HISS": 6.62, "r²SCAN": 4.91}, "level_above_valence_band_eV": {"HSE06": 1.78, "DD-r²SCAN": 2.15, "HISS": 2.13, "r²SCAN": 1.21}, "distance_between_the_minima_u½Å": {"HSE06": 2.32, "DD-r²SCAN": 2.2, "HISS": 2.38, "r²SCAN": 1.83}, "longest_move_of_an_atom_Å": {"HSE06": 0.27, "DD-r²SCAN": 0.26, "HISS": 0.3, "r²SCAN": 0.2}, "part_of_each_relaxation_energy_from_ions_beyond_the_cell_eV": 0.2, "states": [{"charge": 0, "net_spin_μB": 0, "structure_in_HSE06": "One C lies 0.35 Å from a 4-fold site of N, with 4 Al at 1.93 to 2.18 Å and 1 C at 2.47 Å. One C lies on a 4-fold site of N, with 4 Al at 1.93 to 2.02 Å and 1 C at 2.47 Å. Those two atoms are 2.47 Å apart.", "relaxation_energy_eV": {"HSE06": 0.86, "DD-r²SCAN": 0.9, "HISS": 0.99, "r²SCAN": 0.68}, "phonon_energy_meV": {"HSE06": 32, "DD-r²SCAN": 35, "HISS": 34, "r²SCAN": 35}, "Huang_Rhys_factor": {"HSE06": 22.0, "DD-r²SCAN": 22.0, "HISS": 25.0, "r²SCAN": 15.0}}, {"charge": -1, "net_spin_μB": 1, "structure_in_HSE06": "One C lies on a 4-fold site of N, with 4 Al at 1.91 to 1.96 Å. One C lies on a 4-fold site of N, with 4 Al at 1.91 to 1.96 Å. Those two atoms are 2.99 Å apart.", "relaxation_energy_eV": {"HSE06": 1.39, "DD-r²SCAN": 1.38, "HISS": 1.6, "r²SCAN": 1.01}, "phonon_energy_meV": {"HSE06": 44, "DD-r²SCAN": 47, "HISS": 47, "r²SCAN": 46}, "Huang_Rhys_factor": {"HSE06": 29.0, "DD-r²SCAN": 27.0, "HISS": 31.0, "r²SCAN": 19.0}}], "electron_capture": {"reaction": "C_N–C_N(0) + e⁻ → C_N–C_N(-1)", "centre": "neutral", "energy_released_eV": {"HSE06": 3.82, "DD-r²SCAN": 4.5, "HISS": 4.49, "r²SCAN": 3.69}, "barrier_rests_on_an_extended_curve_in": "DD-r²SCAN, HISS and r²SCAN", "Marcus's_barrier_eV": {"HSE06": 1.61, "DD-r²SCAN": 2.47, "HISS": 1.96, "r²SCAN": 2.41}, "emitted_light_eV": {"HSE06": 2.43, "DD-r²SCAN": 3.12, "HISS": 2.88, "r²SCAN": 2.68}, "its_width_at_0_K_eV": {"HSE06": 0.7, "DD-r²SCAN": 0.7, "HISS": 0.76, "r²SCAN": 0.61}, "absorbed_light_that_frees_the_carrier_eV": {"HSE06": 4.68, "DD-r²SCAN": 5.4, "HISS": 5.48, "r²SCAN": 4.37}, "direct_multiphonon_cross_section_at_300_K_cm²": {"HSE06": 5.2e-23, "DD-r²SCAN": "under 1e-24", "HISS": 1.5e-24, "r²SCAN": "under 1e-24"}, "in_HSE06": {"coupling_eV_per_u½Å": 0.0066, "coupling_taken_at": "C_N–C_N(-1)", "Sommerfeld_factor_at_300_K": 1.0, "coefficient_at_300_K_cm³_per_s": 1.1e-15, "cross_section_cm²": {"150 K": "under 1e-24", "450 K": 1.2e-21}, "its_activation_energy_near_300_K_eV": 0.19}}, "hole_capture": {"reaction": "C_N–C_N(-1) + h⁺ → C_N–C_N(0)", "centre": "attractive", "energy_released_eV": {"HSE06": 1.78, "DD-r²SCAN": 2.15, "HISS": 2.13, "r²SCAN": 1.21}, "Marcus's_barrier_eV": {"HSE06": 0.09, "DD-r²SCAN": 0.22, "HISS": 0.13, "r²SCAN": 0.04}, "emitted_light_eV": {"HSE06": 0.92, "DD-r²SCAN": 1.25, "HISS": 1.14, "r²SCAN": 0.53}, "its_width_at_0_K_eV": {"HSE06": 0.46, "DD-r²SCAN": 0.48, "HISS": 0.49}, "absorbed_light_that_frees_the_carrier_eV": {"HSE06": 3.17, "DD-r²SCAN": 3.53, "HISS": 3.73, "r²SCAN": 2.22}, "doubts_on_the_cross_section": "An attractive centre often captures much faster through its hydrogen-like states. A value over 2.7e-14 cm² passes what s-wave scattering allows at 300 K, so it only shows that the capture is very fast.", "direct_multiphonon_cross_section_at_300_K_cm²": {"HSE06": 9.3e-16, "DD-r²SCAN": 1.2e-17, "HISS": 8.6e-17, "r²SCAN": 3.1e-14}, "its_range_among_the_hybrids_in_decades": 1.9, "in_HSE06": {"coupling_eV_per_u½Å": 0.054, "coupling_taken_at": "C_N–C_N(0)", "Sommerfeld_factor_at_300_K": 16.0, "coefficient_at_300_K_cm³_per_s": 8.7e-09, "cross_section_cm²": {"150 K": 1.2e-15, "450 K": 1.1e-15}, "its_activation_energy_near_300_K_eV": 0.0}}, "agreement_between_methods": {"the_level_lies": {"in the gap's lower half": "HSE06, DD-r²SCAN, HISS and r²SCAN"}, "the_lower_barrier_on_the_curves_is": {"the hole's": "HSE06, DD-r²SCAN, HISS and r²SCAN"}, "the_electron's_capture_is": {"inverted": "HSE06, DD-r²SCAN, HISS and r²SCAN"}, "the_hole's_capture_is": {"inverted": "HSE06, DD-r²SCAN, HISS and r²SCAN"}, "range_of_λ_among_the_hybrids_as_percent_of_its_mean": 15}, "atoms_in_HSE06": {"orbital_that_takes_the_carrier": "By Löwdin's projections at x = 0.5 and one k-point, which can make like atoms differ, it has 35% on C2 (mostly p), 34% on C1 (mostly p) and 5% on Al7 (mostly p), and 2% on the half of the atoms that is furthest from the defect.", "bonds_and_near_distances_that_change_most_Å_from_0_to_-1": ["C1–C2 2.47 → 2.99", "Al7–C1 2.185 → 1.965", "Al6–C2 2.024 → 1.924", "Al5–C2 2.021 → 1.923", "Al2–N1 1.845 → 1.895", "Al2–N2 1.844 → 1.893", "Al4–C1 1.953 → 1.913"], "columns": "atom | place at x = 0, in Å from the defect's middle | move to x = 1, in Å | moments at x = 0 and 1, in μB | Bader charges likewise", "nearest_atoms": ["C1 | 0.65 0.38 -0.98 | 0.10 0.06 -0.25 | 0.00 0.30 | -2.38 -2.74", "C2 | -0.65 -0.38 0.98 | -0.13 -0.08 0.20 | 0.00 0.31 | -2.39 -2.72", "Al1 | 0.87 0.50 1.77 | -0.07 -0.04 -0.02 | 0.00 0.02 | 2.46 2.46", "Al3 | 2.34 -0.52 -0.62 | -0.01 0.04 -0.05 | 0.00 0.02 | 2.46 2.45", "Al4 | 0.73 2.29 -0.62 | 0.02 -0.03 -0.05 | 0.00 0.02 | 2.46 2.45", "Al5 | -2.33 0.50 1.69 | -0.04 -0.03 0.06 | 0.00 0.04 | 2.45 2.45", "Al6 | -0.73 -2.27 1.69 | -0.04 -0.02 0.06 | 0.00 0.04 | 2.45 2.45", "Al7 | 0.68 0.40 -3.17 | 0.04 0.02 -0.03 | 0.00 0.06 | 2.44 2.45", "N1 | -0.85 -2.37 -1.38 | 0.02 0.06 0.04 | 0.00 0.00 | -2.49 -2.49", "N2 | -2.48 0.45 -1.38 | 0.06 -0.01 0.04 | 0.00 0.00 | -2.49 -2.49"]}, "curves_in_HSE06": {"columns": "x | Q in u½Å | the cell's energy in eV above its own minimum, of C_N–C_N(0) | of C_N–C_N(-1). Brackets mark a point that the curve leaves out, as one charge's electrons are changing their state there or before it, and a dash one that wasn't obtained.", "points": ["-1.82 | -4.22 | 2.719 | –", "-1.41 | -3.26 | 1.449 | (5.713)", "-0.95 | -2.20 | 0.615 | 4.141", "-0.46 | -1.07 | 0.142 | 2.465", "0.00 | 0.00 | 0.000 | 1.187", "0.25 | 0.58 | 0.041 | 0.677", "0.50 | 1.16 | 0.164 | 0.306", "0.75 | 1.74 | 0.370 | 0.078", "1.00 | 2.32 | 0.662 | 0.000", "1.34 | 3.10 | 1.197 | 0.146", "1.68 | 3.90 | 1.914 | 0.607", "2.03 | 4.71 | (2.832) | 1.408", "2.39 | 5.53 | – | 2.625"]}, "host_crystal": {"primitive_cell_Å": ["3.1071 0.0000 0.0000", "-1.5536 2.6908 0.0000", "0.0000 0.0000 4.9789"], "supercell_matrix": [[-4, 0, 0], [1, -2, 2], [2, 5, 0]], "nearest_image_Å": 12.4, "means_over_directions_in_r²SCAN": {"optical_permittivity": 4.24, "static_permittivity": 8.23, "mean_longitudinal_optical_phonon_meV": 113}, "masses_of_one_band_and_valley_in_HSE06": {"electron": {"density_of_states": 0.3, "harmonic_mean": 0.3}, "hole": {"density_of_states": 1.6, "harmonic_mean": 0.64}}}, "notes_on_the_results": {"notes_with_values_in_HSE06_unless_they_name_another_method": ["At the other charge's structure C_N–C_N(0) has a lower electronic state than the one whose values are given: by 0.08 eV in HSE06 (net spin 0 μB), 0.26 eV in DD-r²SCAN (net spin 0 μB) and 0.30 eV in HISS (net spin 0 μB)."]}, "run_times": ["HSE06 relaxation and search for lower electronic states in our DFT code, 3 runs (160 atoms): 16 to 19 s each on one H100.", "HSE06 in our DFT code: both charges' relaxations, the points of both curves, and the searches for lower electronic states (160 atoms): 137 s on one H100.", "HSE06 relaxation of the perfect supercell, and band edges in the primitive cell, in our DFT code (160 atoms): 16 s on one H200.", "HSE06 electron–phonon couplings with the band edges in our DFT code (160 atoms): 79 s on one H100.", "DD-r²SCAN in our DFT code: both charges' relaxations, the points of both curves, and the searches for lower electronic states (160 atoms): 165 s on one H100.", "DD-r²SCAN relaxation of the perfect supercell, and band edges in the primitive cell, in our DFT code (160 atoms): 17 s on one H200.", "HISS in our DFT code: both charges' relaxations, the points of both curves, and the searches for lower electronic states (160 atoms): 216 s on one H100.", "HISS relaxation of the perfect supercell, and band edges in the primitive cell, in our DFT code (160 atoms): 34 s on one H200.", "r²SCAN in our DFT code: both charges' relaxations, the points of both curves, and the searches for lower electronic states (160 atoms): 661 s on 32 vCPUs (Intel Xeon 6975P-C).", "r²SCAN relaxation of the perfect supercell, and band edges in the primitive cell, in our DFT code (160 atoms): 12 s on one H200."]}